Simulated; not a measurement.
{"formula": "TeSe3O", "space_group": "P1", "property": "point defect", "of": {"defect": "Se vacancy", "site": ["Se", "1a", 0.1193, 0.5622, 0.3597]}, "method": {"name": "r²SCAN+rVV10 supercell at one k-point, searched from several starting structures in PBEsol, corrected for its size, and set against HSE06's band edges", "program": "VASP 6.6.1, with our DFT code for the band edges and the permittivity, and pydefect 0.10.1 for the correction", "known_error": "Seven anion vacancies' levels were 0.6 eV from measured ones on average; formation energies were 0.5 eV off for Schottky and Frenkel pairs, nearly all in halides, and a like calculation of neutral oxygen vacancies was 0.8 eV off."}, "notes": ["The remaining notes are on the crystal's structure and ground state.", "The gap in r²SCAN+rVV10 is typically 20 to 30% too narrow, by our tests.", "With spin–orbit coupling a gap in r²SCAN+rVV10 is usually too narrow, so it needn't be nearer the real one than the gap without."], "caution": "Some of these results are doubtful; see the notes after them.", "values": {"host_band_gap_eV": 1.84, "stable_charges": [2, 0, -2], "further_charges_may_be_stable": true, "transition_levels": [{"charges": "+2/0", "above_valence_band_eV": 0.23, "below_conduction_band_eV": 1.61}, {"charges": "0/-2", "above_valence_band_eV": 0.98, "below_conduction_band_eV": 0.86}], "formation_energy_with_fermi_level_at_valence_band_top_eV": {"+2": -0.06, "+1": 0.29, "0": 0.39, "-2": 2.35}, "formation_energy_with_fermi_level_in_mid_gap_eV": 0.39, "growth_for_these_energies": {"favours_the_defect": "most", "chemical_potentials_from_elements_at_0_K_eV": {"Se": 0.0}, "in_equilibrium_with": ["the phases into which the crystal would decompose, in its place", "elemental Se"]}, "capture_of_a_carrier": {"charge_before": 2, "captures": "electron", "zero_phonon_line_eV": 1.48, "relaxation_energy_eV": 0.88, "mean_phonon_energy_meV": 10, "huang_rhys_factor": 89.2, "classical_barrier_to_nonradiative_capture_eV": 0.1, "emission_peak_if_radiative_eV": 0.6, "emission_width_at_300_K_eV": 0.51}}, "structure": {"cell": {"a": 4.292, "b": 6.213, "c": 9.954, "alpha": 101.27, "beta": 98.02, "gamma": 95.71}, "sites": [["Te", "1a", 0, 0, 0], ["Te", "1a", 0.3267, 0.5529, 0.8576], ["Se", "1a", 0.1193, 0.5622, 0.3597], ["Se", "1a", 0.2708, 0.9002, 0.7171], ["Se", "1a", 0.2645, 0.2219, 0.4055], ["Se", "1a", 0.4219, 0.3339, 0.0748], ["Se", "1a", 0.8498, 0.7148, 0.5411], ["Se", "1a", 0.8767, 0.9728, 0.251], ["O", "1a", 0.3326, 0.8015, 0.0154], ["O", "1a", 0.7718, 0.6078, 0.887]], "relaxed_in": "r²SCAN+rVV10", "starting_structure": "a calculated one from the Alexandria database"}, "ground_state": {"method": "r²SCAN+rVV10", "program": "our DFT code", "energy_above_hull_meV_per_atom": 111, "magnetic_order": "none"}, "notes_on_the_results": {"notes": ["From another starting structure this defect rearranged the whole cell, so a lower form exists, its energies are upper limits, and its levels may be wrong.", "Charges from +2 to −2 were calculated, in a supercell of 50 atoms whose images lie 11.1 Å apart. There, at one mean-value k-point, away from Γ, VASP relaxed 18 defect structures with PBEsol, and then, with r²SCAN+rVV10, the best at each charge that the defect held. A relaxation stops, often at its first step in the second functional, once it is predicted to gain under 4 meV more in the first or 8 meV in the second, and that gain is counted. One that runs out of steps may have up to 50 meV left. The size correction (after Kumagai and Oba) uses a static permittivity of 11 to 33 by axis. Of three sites it is on the one that is lowest at a charge of 0, by 0.02 and 0.02 eV in PBEsol. Its other charges were started only there, and on another site its levels may differ. Of the six sites that Se has, only three were calculated.", "Aligned by the mean electrostatic potential, HSE06's valence-band top lies 0.25 eV below r²SCAN+rVV10's, and its conduction-band bottom 0.23 eV above r²SCAN+rVV10's, whose gap is 1.36 eV with the supercell's settings. These values leave out spin–orbit coupling, which narrows the ground state's gap by 0.12 eV. Unless it is said below, a deep level stays put while those edges move, so its depth changes by that edge's shift.", "The level (+2/0) takes more than one electron at once (negative U), and there the charge +1 lies 0.13 eV higher. The level (0/−2) is where those two charges cross, but the charge −1 may be stable between them, since its hole might trap itself in so polar a crystal, and no distortion that would trap it was calculated. The charge of 0 may not be stable at all, since the state at a charge of −1 may lie lower.", "At a charge of 0, its 2 nearest Se (at first 2.37 Å away) move about 0.5 Å inwards, and two Se have formed a bond of 2.52 Å. At a charge of +2, one Se atom nearby moves 1.0 Å away from the site, and then has 2 Se at 2.29 to 2.45 Å, while 2 other Se atoms move 0.5 to 0.6 Å towards the site, and 4 atoms have between them formed 2 Se–Se bonds of 2.42 to 2.45 Å. At a charge of −2, one Se atom nearby moves 2.0 Å, to lie between two empty sites, and then has 1 Se at 2.36 Å.", "These energies put the crystal 111 meV per atom above its competing phases of other formulas, so it is taken as level with them, which narrows the chemical potentials' range or fixes them.", "At a charge of +2 the defect can capture an electron from the conduction-band bottom, which frees 1.48 eV. The atoms then move, by 24.0 amu^½ Å in mass-weighted distance, and give 0.88 eV to phonons, so the emission peaks at 0.60 eV. By the forces that set off that motion, the phonons' mean energy is 10 meV, and so the Huang–Rhys factor is 89. That makes the band 0.22 eV wide at half its height in the cold, and 0.51 eV at 300 K. The two states' parabolas cross 0.10 eV up, which is the classical barrier to capture without light. Any error in HSE06's gap passes into these energies. This capture is at the level (+2/+1), 0.36 eV above the valence-band top and 1.48 eV below the conduction-band bottom. That isn't among the levels above, since the state at a charge of +1 misses being stable by 0.13 eV where it comes nearest. In that state, with one unpaired electron and 58% of the atoms' spin on two Se, one Se atom nearby moves 1.1 Å, to lie between two empty sites, and then has 2 Se at 2.26 to 2.47 Å, while one other Se atom moves 0.7 Å towards the site. Stiff modes rule the phonons' mean energy, so the Huang–Rhys factor is a lower bound. The electron is taken from its band's edge, though by this method it first traps itself in this crystal, by 0.30 eV, which would lower the zero-phonon line by as much. In our tests in GaN, this method's emission peaks were 0.15 to 0.9 eV too low.", "That near the valence-band top, and at so high a charge, (+2/0) may not lie in the gap at all, given the error of the correction for the cell's size.", "These further numbers aren't settled. A state at a charge of −1 isn't counted, since a carrier might trap itself more deeply. If it is counted, then by r²SCAN+rVV10's own states, at +2, +1, 0, −1 and −2, the metastable (−1/−2) lies 0.60 eV above the valence-band top.", "O₂ is taken as no richer than at 1000 K and 1 bar, and all else is at 0 K. With the Fermi level less than 0.03 eV above the valence-band top, or less than 0.67 eV below the conduction-band bottom, its energy is below zero, so it would form until it had pushed the Fermi level back. No growth is in equilibrium with so unstable a crystal. Its own atoms' chemical potentials are on average 0.11 eV higher than those that are used, and one element's may be many times that, which would shift the formation energies, but not the levels.", "The level (+2/0) lies inside r²SCAN's own valence band, and would leave the gap if it moved with that edge to HSE06's. Only the nearest neighbours are listed, so longer bonds may be left out."]}, "run_times": {"this_property": ["Our DFT code, r²SCAN single point, 2 runs (10 atoms): 13 s (40 k-points) and 36 s (162 k-points) on 4 vCPUs (Intel Xeon 6975P-C).", "Our DFT code, r²SCAN single point with band energies, 2 runs (10 atoms, 40 k-points): 20 s (bands at 97 k-points) and 48 s (bands at 155 k-points) on 4 vCPUs.", "Our DFT code, r²SCAN single point with band energies (10 atoms, 40 k-points, bands at 45 k-points): 3 s on one H100 GPU.", "Our DFT code, r²SCAN single point with band energies (10 atoms, 84 k-points, bands at 4 k-points): 9 s on 16 vCPUs (AMD EPYC).", "Our DFT code, HSE06 single point with band energies (10 atoms, 84 k-points, bands at 9 k-points): 4.6 min on 32 vCPUs (AMD EPYC).", "Our DFT code, r²SCAN DFPT Γ-point phonons, permittivity and Born charges with their ground state (10 atoms, 80 k-points, further k-points of its own for the field's response): 97 s on 16 vCPUs (AMD EPYC).", "pydefect, finite-size charge corrections, 18 runs: 2 to 3 s each on 4 vCPUs, summing to 40 s.", "Its runs, timed or not, include those on the perfect crystal, and any on an element, but not those behind its hull of competing phases."]}}